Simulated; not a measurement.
{"formula": "ZrMo2O8", "space_group": "P-31c", "property": "band gap", "method": {"name": "HSE06, without phonons or spin–orbit coupling, but for the values that name the coupling", "program": "dft"}, "notes": ["HSE06's band edges were sought on its k-mesh, at points where the ground state's bands lie at or near their edges, and where its own levels pointed to a narrower gap. So a place that symmetry doesn't fix is usually taken from those bands, and is only rough.", "Coordinates of k are in the reciprocal axes of the conventional cell.", "The remaining notes are on the crystal's structure and ground state.", "A real form can lie above another if it is made at high pressure or temperature. DFT can also misrank two forms, as r²SCAN puts rutile above anatase, and hcp Co above bcc."], "caution": "The crystal's structure or ground state is in some doubt; see the notes after the results.", "structure": {"cell": {"a": 10.121, "c": 11.394}, "sites": [["Zr", "2b", 0, 0, 0], ["Zr", "4f", "1/3", "2/3", 0.03], ["Mo", "12i", 0.0168, 0.343, 0.6534], ["O", "12i", 0.0049, 0.1699, 0.1054], ["O", "12i", 0.052, 0.3647, 0.8007], ["O", "12i", 0.1623, 0.4956, 0.1314], ["O", "12i", 0.1611, 0.5001, 0.5723]], "relaxed_in": "r²SCAN+rVV10", "starting_structure": "a calculated one from the Materials Project"}, "values": {"band_gap_eV": 4.49, "gap_type": "indirect", "valence_top_at": "near k = (0.65, −0.33, 0.12)", "conduction_bottom_at": "Γ", "least_direct_gap_eV": 4.58, "least_direct_gap_at": "Γ", "band_gap_with_spin_orbit_eV": 4.45}, "ground_state": {"method": "r²SCAN+rVV10", "program": "dft", "energy_above_hull_meV_per_atom": 29, "band_gap_eV": 3.49, "magnetic_order": "none"}, "notes_on_the_results": {"notes": ["The gap with spin–orbit coupling is HSE06's, less the 0.04 eV that the coupling takes from the gap in r²SCAN on this structure.", "The remaining notes are on the crystal's structure and ground state.", "The crystal lies 29 meV per atom above another structure of this formula, a measured one (COD 1540280) in space group C2/c."], "on_the_method": {"known_error": "In our tests on 35 oxides of early transition metals to which it gave over 4 eV, HSE06's gap was always wider than the measured one, mostly an edge of absorption, by 1.0 eV on average."}}, "run_times": {"this_property": ["HSE06 single point with band energies (66 atoms, 2×2×2 k-mesh, bands at 1 k-point): 39 s on 32 vCPUs (AMD EPYC).", "r²SCAN single point (66 atoms, 12 k-points): 19 s on 4 vCPUs (AMD EPYC 9R45).", "r²SCAN single point (66 atoms, 4×4×4 k-mesh): 3 s on one H100 GPU.", "r²SCAN single point with band energies, 2 runs (66 atoms, 12 k-points): 38 s (bands at 10 k-points) and 53 s (bands at 13 k-points) on 4 vCPUs (Intel Xeon 6975P-C).", "r²SCAN+SOC single point with band energies (66 atoms, 12 k-points, with a search for the band edges over many further k-points): 66 s on 16 vCPUs (AMD EPYC).", "Together these used 46 vCPU-minutes and 3 s of an H100.", "Of these, the runs added for a study of the band edges with spin–orbit coupling (methods run: r²SCAN, r²SCAN+SOC) used 25 vCPU-minutes and 3 s of an H100.", "A calculation may also rest on runs that weren't added for it."]}}